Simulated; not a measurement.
{"formula": "In6TeO12", "space_group": "R-3", "property": "point defect", "of": {"defect": "interstitial O"}, "method": {"name": "r²SCAN supercell at one k-point, searched from several starting structures in PBEsol, relaxed in VASP, given its energies by single points in our DFT code, corrected for its size, and set against HSE06's band edges", "program": "VASP 6.6.1 for the supercells' structures, with our DFT code for their energies, our DFT code for the band edges and the permittivity, and pydefect 0.10.1 for the correction", "known_error": "This sort of defect wasn't checked systematically, but donors' levels deeper than 0.1 eV were 0.4 eV from measured ones on average, and anion vacancies' 0.6 eV; formation energies were 0.5 eV off for Schottky and Frenkel pairs, nearly all in halides, and a like calculation of neutral oxygen vacancies was 0.8 eV off. All those tests but the oxygen vacancies' had VASP's energies for the supercells, and not our DFT code's. The cells weren't relaxed again in our DFT code, which would usually change the energies only slightly. A capture's relaxation and emission peak are more sensitive to that."}, "notes": ["Charges from +2 to −2 were calculated, in a supercell of 76 atoms whose images lie 9.5 Å apart. There, at one mean-value k-point, away from Γ, VASP relaxed 18 defect structures with PBEsol, and then, with r²SCAN, the best at each charge that the defect held. A relaxation stops, often at its first step in the second functional, once it is predicted to gain under 4 meV more in the first or 8 meV in the second, and that gain is counted. One that runs out of steps may have up to 50 meV left. The size correction (after Kumagai and Oba) uses a static permittivity of 14.0 to 15.0 by axis.", "O₂ is taken as no richer than at 1000 K and 1 bar, and all else is at 0 K.", "The remaining notes are on the crystal's structure and ground state.", "The gap of an oxide of Zn, Cd, In or tetravalent Sn in r²SCAN is often half the real one."], "caution": "Some of these results are doubtful; see the notes after them.", "structure": {"cell": {"a": 9.479, "c": 9.016}, "sites": [["In", "18f", 0.0361, 0.2507, 0.6447], ["Te", "3a", 0, 0, 0], ["O", "18f", 0.0221, 0.2207, 0.3962], ["O", "18f", 0.0272, 0.1839, 0.8842]], "relaxed_in": "r²SCAN", "starting_structure": "a calculated one from the Materials Project"}, "values": {"host_band_gap_eV": 2.87, "stable_charges": [2, 1, 0, -2], "transition_levels": [{"charges": "+2/+1", "above_valence_band_eV": 0.79, "below_conduction_band_eV": 2.08}, {"charges": "+1/0", "above_valence_band_eV": 1.26, "below_conduction_band_eV": 1.61}, {"charges": "0/-2", "above_valence_band_eV": 2.68, "below_conduction_band_eV": 0.19}], "formation_energy_with_fermi_level_at_valence_band_top_eV": {"+2": 1.06, "+1": 1.85, "0": 3.11, "-1": 6.08, "-2": 8.47}, "formation_energy_with_fermi_level_in_mid_gap_eV": 3.11, "growth_for_these_energies": {"favours_the_defect": "most", "chemical_potentials_from_elements_at_0_K_eV": {"O": -1.1}, "in_equilibrium_with": ["O₂ gas at 1000 K and 1 bar"]}, "opposite_growth": {"chemical_potentials_from_elements_at_0_K_eV": {"O": -1.6}, "in_equilibrium_with": ["solid In₂O₃ from the Materials Project", "solid In₂TeO₆ from the Materials Project", "solid In₂(TeO₃)₃ from the Materials Project"], "adds_to_formation_energy_eV": 0.5}, "unpaired_electrons": {"+2": 0, "+1": 1, "0": 0, "-2": 0}, "capture_of_a_carrier": {"charge_before": 1, "captures": "electron", "zero_phonon_line_eV": 1.61, "relaxation_energy_eV": 1.1, "mean_phonon_energy_meV": 71, "huang_rhys_factor": 15.6, "classical_barrier_to_nonradiative_capture_eV": 0.06, "emission_peak_if_radiative_eV": null, "emission_width_at_300_K_eV": null}}, "ground_state": {"method": "r²SCAN", "program": "our DFT code", "energy_above_hull_meV_per_atom": 4, "magnetic_order": "none"}, "notes_on_the_results": {"notes": ["Aligned by the mean electrostatic potential, HSE06's valence-band top lies 0.75 eV below r²SCAN's, and its conduction-band bottom 0.21 eV above r²SCAN's, whose gap is 1.90 eV with the supercell's settings. These values leave out spin–orbit coupling, which hardly changes the ground state's gap. Unless it is said below, a deep level stays put while those edges move, so its depth changes by that edge's shift.", "The formation energies and levels are from single points in our DFT code with r²SCAN, at the same k-point, on the structures that VASP relaxed: the perfect cell's and the defect's at charges of +2, +1, 0, −1 and −2. The elements' energies are our DFT code's too, as the chemical potentials are. The structures, the spins, the orbitals that decide which states count and the relaxation that follows a capture are VASP's. So are r²SCAN's own gap and band edges above.", "The level (0/−2) takes more than one electron at once (negative U), and there the charge −1 lies 0.29 eV higher.", "At a charge of −2, it has 3 In at 2.16 Å, 1 Te at 2.27 Å and 6 O at 2.44 to 2.61 Å. At a charge of 0, it has 1 O at 1.49 Å. At a charge of +1, with one unpaired electron and 74% of the atoms' spin on two O, it has 1 O at 1.39 Å. At a charge of +2, it has 2 O at 1.46 to 1.50 Å.", "These energies put the crystal 4 meV per atom above its competing phases of other formulas, which is within the functional's error, so it is taken as level with them, which narrows the chemical potentials' range or fixes them. From its element at 0 K, whatever else that would form, it costs 1.10 eV less.", "At a charge of +1 the defect can capture an electron from the conduction-band bottom, which frees 1.61 eV. The atoms then move, by 2.9 amu^½ Å in mass-weighted distance, and give 1.10 eV to phonons, so the emission peaks at 0.51 eV. Of that relaxation, 0.31 eV is the correction for the cell's size, mostly for the ions' polarisation beyond it. The motion and its forces are only those within the cell. By the forces that set off that motion, the phonons' mean energy is 71 meV, and so the Huang–Rhys factor is 16. That makes the band 0.66 eV wide at half its height in the cold, and 0.70 eV at 300 K. The two states' parabolas cross 0.06 eV up, which is the classical barrier to capture without light. Any error in HSE06's gap passes into these energies. Stiff modes rule the phonons' mean energy, so the Huang–Rhys factor is a lower bound. By these energies so much of what the capture frees goes to phonons that it would hardly give light, so its peak and width are only for information. In our tests in GaN, this method's emission peaks were 0.15 to 0.9 eV too low.", "That near the conduction-band bottom, and at so high a charge, (0/−2) may not lie in the gap at all, given the error of the correction for the cell's size.", "The level (0/−2) lies inside r²SCAN's own conduction band, and would leave the gap if it moved with that edge to HSE06's. Each charge's spin was chosen at a k-point that splits degenerate levels, and in PBEsol unless another came close there, so a higher one may be the true one. Only its likeliest places were calculated, so a lower one may have been missed. Only the nearest neighbours are listed, so longer bonds may be left out. HSE06 often makes so wide a gap too narrow, by a few tenths of an eV or, in the widest, by over 2 eV, so levels may lie further from one edge or both than is given, and one just inside the true gap may be missed. The edges' error also passes into the formation energies of charged states, and of those with a shallow or localised carrier."]}, "run_times": {"this_property": ["Our DFT code, HSE06 single point with band energies (19 atoms, 54 k-points, bands at 2 k-points): 71 s on 16 vCPUs (AMD EPYC).", "Our DFT code, r²SCAN single point with band energies (19 atoms, 100 k-points, bands at 4 k-points): 13 s on 4 vCPUs (AMD EPYC).", "Our DFT code, r²SCAN DFPT Γ-point phonons, permittivity and Born charges with their ground state (19 atoms, 81 k-points, further k-points of its own for the field's response): 58 s on 16 vCPUs (AMD EPYC).", "pydefect, finite-size charge corrections, 16 runs: 2 to 3 s each on 4 vCPUs (AMD EPYC), summing to 41 s.", "Our DFT code, r²SCAN single point, 6 runs (1 k-point): from 22 s (77 atoms) to 60 s (77 atoms, spin-polarised, charged cell) on 4 vCPUs (Intel Xeon), summing to 3.6 min.", "Its runs, timed or not, include those on the perfect crystal, and any on an element, but not those behind its hull of competing phases."]}}